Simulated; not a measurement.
{"formula": "La2Pd3ZnSn4", "space_group": "P-4m2", "property": "Mössbauer parameters", "of": {"nucleus": "119Sn"}, "method": {"name": "r²SCAN", "program": "dft", "known_error": "In our tests its isomer shifts missed 27 measured ones by 0.12 mm/s on average, and its splittings were typically a quarter off, and too large for tin(II)."}, "notes": ["The parameters are for atoms at rest. Velocities are for the γ ray of 23.87 keV. The splitting has the sign of eQVzz, for the excited level's tabulated quadrupole moment Q of −132 mb (Stone, IAEA, INDC(NDS)-0833, 2021). A site's number counts its element's sites in the structure's order.", "The isomer shift is against CaSnO₃ or SnO₂, from the density at the nucleus by a straight line that is fitted to the measured shifts of 27 sites. How well it ranks similar crystals hasn't been tested.", "Spin–orbit coupling is left out, which can move the gradients at and beside Sn. In our tests it moved some heavy elements' by next to nothing, and Bi's in Bi₂Se₃ by over half."], "structure": {"cell": {"a": 4.55, "c": 11.004}, "sites": [["La", "2g", 0, 0.5, 0.2438], ["Pd", "1a", 0, 0, 0], ["Pd", "2g", 0, 0.5, 0.6298], ["Zn", "1b", 0.5, 0.5, 0], ["Sn", "1c", 0.5, 0.5, 0.5], ["Sn", "1d", 0, 0, 0.5], ["Sn", "2g", 0, 0.5, 0.868]], "relaxed_in": "r²SCAN", "starting_structure": "a calculated one from the Alexandria database"}, "values": {"sites": {"Sn1": {"isomer_shift_mm_per_s": 1.75, "quadrupole_splitting_mm_per_s": 1.21, "Vzz_1e21_V_per_m2": -14.6, "asymmetry": 0, "Vzz_axis": "along c"}, "Sn2": {"isomer_shift_mm_per_s": 1.77, "quadrupole_splitting_mm_per_s": 1.1, "Vzz_1e21_V_per_m2": -13.3, "asymmetry": 0, "Vzz_axis": "along c"}, "Sn3": {"isomer_shift_mm_per_s": 1.74, "quadrupole_splitting_mm_per_s": 0.3, "Vzz_1e21_V_per_m2": -3.6, "asymmetry": 0.34, "Vzz_axis": "at right angles to c"}}, "mean_isomer_shift_mm_per_s": 1.75}, "ground_state": {"method": "r²SCAN", "program": "dft", "energy_above_hull_meV_per_atom": 7, "magnetic_order": "none"}, "notes_on_the_results": {"notes": ["By Löwdin's projections, Sn1's valence shell holds 1.37 s and 2.79 p electrons, of which the p orbital along the axis of Vzz holds 1.08 electrons, and the two across it 0.85 each on average; Sn2's valence shell holds 1.38 s and 2.79 p electrons, of which the p orbital along the axis of Vzz holds 1.08 electrons, and the two across it 0.86 each on average; Sn3's valence shell holds 1.44 s and 3.22 p electrons, of which the p orbital along the axis of Vzz holds 1.06 electrons, and the two across it 1.08 each on average. These counts move charge from anions to cations, so they compare only between sites with like neighbours, and to about 0.03 electron. In our tests such counts followed large changes of a gradient, but not always those of about 10%. In a few test crystals an s electron was worth about +3.6 mm/s of shift, and a p electron −0.4."]}, "run_times": {"this_property": ["r²SCAN single point with electric field gradients (10 atoms, 1,690 k-points): 32 s on 16 vCPUs (AMD EPYC).", "r²SCAN single point with electric field gradients (10 atoms, 784 k-points): 65 s on 4 vCPUs (AMD EPYC).", "r²SCAN single point (10 atoms, 384 k-points): 52 s on 4 vCPUs (AMD EPYC).", "Together these used 16 vCPU-minutes."]}}